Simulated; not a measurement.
{"formula": "MgHg4S5", "space_group": "P3m1", "property": "orbital make-up of the electronic states", "method": {"name": "r²SCAN+rVV10, with Löwdin's projections of the states", "program": "our DFT code", "known_error": "In our tests on 61 crystals, our DFT code and VASP agreed within 0.05 eV on a centre and 1 point on a share nine times in ten, but another choice of orbitals often changes a share by 10 to 60% of itself, and typically moves a centre by 0.1 eV, or by 0.3 for an early metal's d and 0.7 for a metal's p."}, "notes": ["Our DFT code projects the states on free atoms' orbitals, made orthogonal by Löwdin's method, and our own script averages over energy, so counts and shares are approximate.", "A shell's centre is the mean energy of the middle 80% of its filled states, over all its element's atoms, and its marks are the means around their 10% and 90% points. Its count includes its share of the bonds, so a formally empty shell has one too.", "Energies are from the valence-band top, and states are counted down to −17 eV. A shell may have gaps between its marks, so its centre is a mean and needn't be a level. Weight in a distant band can pull a mark far out, and the centre too.", "The shares of the highest filled and the lowest empty state are means over any states that are degenerate with them. Those within 0.3 eV can differ, since a flatter band nearby can outweigh that state.", "These states are calculated without spin–orbit coupling, which would split Hg 5d, and could mix or swap the make-up of the band edges.", "The remaining notes are on the crystal's structure and ground state.", "The ground state's two gaps alone don't show whether spin–orbit coupling has inverted the bands."], "caution": "Some of these results are doubtful; see the notes after them.", "structure": {"cell": {"a": 4.138, "c": 33.705}, "sites": [["Mg", "1a", 0, 0, 0], ["Mg", "1a", 0, 0, 0.1949], ["Hg", "1a", 0, 0, 0.3927], ["Hg", "1a", 0, 0, 0.596], ["Hg", "1a", 0, 0, 0.7995], ["Hg", "1b", "1/3", "2/3", 0.0954], ["Hg", "1b", "1/3", "2/3", 0.2905], ["Hg", "1b", "1/3", "2/3", 0.4943], ["Hg", "1b", "1/3", "2/3", 0.6977], ["Hg", "1b", "1/3", "2/3", 0.901], ["S", "1a", 0, 0, 0.1221], ["S", "1a", 0, 0, 0.3169], ["S", "1a", 0, 0, 0.5203], ["S", "1a", 0, 0, 0.7237], ["S", "1a", 0, 0, 0.9272], ["S", "1b", "1/3", "2/3", 0.0196], ["S", "1b", "1/3", "2/3", 0.2145], ["S", "1b", "1/3", "2/3", 0.4185], ["S", "1b", "1/3", "2/3", 0.622], ["S", "1b", "1/3", "2/3", 0.8254]], "relaxed_in": "r²SCAN+rVV10", "starting_structure": "a calculated one from the Alexandria database"}, "values": {"filled_shells": {"Hg 5d": {"electrons_per_atom": 10.0, "centre_eV": -6.54, "lower_mark_eV": -7.1, "upper_mark_eV": -4.7}, "S 3p": {"electrons_per_atom": 5.1, "centre_eV": -2.74, "lower_mark_eV": -6.4, "upper_mark_eV": -1.0}}, "shares_within_0.3_eV_of_the_valence_band_top_percent": {"S 3p": 83, "Hg 5d": 15, "the rest": 2}, "shares_within_0.3_eV_of_the_conduction_band_bottom_percent": {"S 3p": 29, "Hg 5d": 3, "the rest": 67}, "shares_of_the_highest_filled_state_percent": {"S 3p": 83, "Hg 5d": 15, "the rest": 1}, "shares_of_the_lowest_empty_state_percent": {"S 3p": 17, "Hg 5d": 2, "the rest": 81}}, "ground_state": {"method": "r²SCAN+rVV10", "program": "our DFT code", "energy_above_hull_meV_per_atom": 52, "magnetic_order": "none"}, "notes_on_the_results": {"notes": ["The rest of the states lies in shells that aren't named, such as most elements' outer s, or in no orbital, as between the atoms. At the conduction-band bottom it is so large that the named shells are a poor description. Most metals' empty p shells aren't projected on, so their neighbours' counts and shares take in part of that weight.", "The remaining notes are on the crystal's structure and ground state.", "In r²SCAN+rVV10, a gap as narrow as this crystal's is often half the real one, or less."]}, "run_times": {"this_property": ["Our DFT code, r²SCAN+rVV10 single point with density of states (20 atoms, 192 k-points, 768-point k-mesh for the density of states): 84 s on 16 vCPUs (AMD EPYC)."]}}